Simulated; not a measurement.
{"formula": "Hf3NbS8", "space_group": "R-3m", "property": "Bader charges", "method": {"name": "r²SCAN+rVV10, with Bader's analysis of the density", "program": "our DFT code", "known_error": "In our tests on over 100 crystals, our DFT code's and VASP's mean charges of an element differed by 0.01 e in the median, and by about 0.3 e at most, in perchlorates, where our DFT code's match a calculation with all the electrons."}, "notes": ["Sites are numbered by element in the order of the structure's list, and are given only where an element's atoms differ by 0.05 e or more.", "A Bader charge is not an oxidation state: in a salt it's usually smaller, and in an alloy it also counts how the atoms share the space.", "Our own script averages the atoms' charges, and gives any maximum of the density on a bond between two like atoms of a non-metal or metalloid to those atoms.", "Electrons between the atoms, as in an electride, count as an atom's unless the density has a maximum there.", "The values leave out spin–orbit coupling."], "caution": "The crystal's structure or ground state is in some doubt; see the notes after the results.", "structure": {"cell": {"a": 7.155, "c": 17.963}, "sites": [["Hf", "9d", 0.5, 0, 0.5], ["Nb", "3b", 0, 0, 0.5], ["S", "6c", 0, 0, 0.248], ["S", "18h", 0.164, 0.836, 0.5809]], "relaxed_in": "r²SCAN+rVV10", "starting_structure": "a calculated one from the Alexandria database"}, "values": {"mean_charges_e": {"Hf": 2.21, "Nb": 1.94, "S": -1.07}, "charges_of_unlike_sites_e": {"S1": -1.11, "S2": -1.06}, "mean_basin_volumes_Å3": {"Hf": 12.0, "Nb": 12.4, "S": 27.1}}, "ground_state": {"method": "r²SCAN+rVV10", "program": "our DFT code", "energy_above_hull_meV_per_atom": 52, "magnetic_order": "antiferromagnetic"}, "notes_on_the_results": {"notes": ["The remaining notes are on the crystal's structure and ground state.", "The crystal's relaxation began in space group C2/m with 12 atoms in the primitive cell, and ended within 0.03 Å of the higher symmetry of space group R-3m.", "DFT often gives a metal weak moments that the real one lacks, so this one's may not be real.", "The ground state's Fermi level lies about 0.4 eV above a gap of about 0.6 eV, with 2 electrons between them for every 24 atoms."]}, "run_times": {"this_property": ["Our DFT code, r²SCAN+rVV10 single point with Bader charges (24 atoms, 192 k-points, spin-polarised): 2.0 min on 16 vCPUs (Intel Xeon)."]}}